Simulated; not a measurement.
{"step": "COOH* → CO2* + H*", "face": "IrSi(011)", "about": "Part of a network of reactions for the thermal atomic layer deposition of IrSi on itself. The slab was cut from the crystal at rev-vdW-DF2's lattice (a = 5.556, b = 3.295, c = 6.265 Å), and is 7.4 Å thick, with its lowest 50% of atoms held and Si outermost. In rev-vdW-DF2 it had the lowest surface energy, by only 1 to 3%, of 38 endings of 9 low-index faces that aren't polar, each in its smallest cell, at chemical potentials midway between those of the film's equilibria with its two neighbouring solids. In rev-vdW-DF2's tests of this slab with Cl, CO and an adatom, a finer k-mesh than the energies' moved an energy of adsorption by up to 0.03 eV (1.6%), and more held layers by 0.07 eV (4.1%), where the percentages are of those energies' mean size.", "method": "Plane-wave PAW DFT in our DFT code. rev-vdW-DF2 made the structures and vibrations, from starts that learned potentials proposed, and r²SCAN+rVV10, optB88-vdW and RPBE are single points on those structures. optB88-vdW is close kin to rev-vdW-DF2, so their agreement shows little, and RPBE has no dispersion, so it binds large fragments too weakly. A star marks what is adsorbed. Each fragment is alone in its cell on a clean face, where a film that grows is crowded and rough. Energies are electronic, with no zero-point energy unless they say so. The slab is Ir48Si48, with its lowest 48 atoms held, in a cell of 1.57 nm² by 22.5 Å, with a dipole correction. Its k-mesh is 2×2 shifted for structures and 2×2 shifted for energies, which are extrapolated from a Gaussian smearing of 0.2 eV. Each energy had a search for lower electronic states. rev-vdW-DF2's also tested for a magnet, and the other methods have spin only where it found one. Wavenumbers are with the slab held still, so by the reduced mass the stretch of a bond to one of its atoms is too low, by up to about half where that atom is much the lighter. Reactants and products are each at their lowest found, and apart, from runs that aren't among those timed here. Atoms count as bonded within 1.22 times the sum of their covalent radii plus 0.1 Å, and hollows of different stacking aren't told apart.", "search": "The learned potential PET-MAD began 18 scans and 40 guesses with the bonds half made, and refined the lowest, which it also tried at 24 other places. Another learned potential climbed from 32 copies of the lowest tops. DFT tried 3 of the lowest paths, and a lower one may exist. Moves between sites and conformers are taken to be faster than the step. One calculator jumped between all these structures, which is the likely cause of any warning on its trajectory's energy.", "known_errors": ["Against 15 barriers of small molecules on Ru, Rh, Ir and NiAl, derived from measurements (three are those of functionals that match molecular beams, one of them RPBE), the mean absolute error was 0.41 eV (46% of the mean size) in rev-vdW-DF2, 0.50 (55%) in r²SCAN+rVV10, 0.35 (39%) in optB88-vdW and 0.16 (18%) in RPBE. On average rev-vdW-DF2 put the 7 from the gas 0.56 eV (77%) too low, the 5 splittings on the surface 0.29 eV (31%) too low and the 3 recombinations 0.28 eV (22%) too high. In rev-vdW-DF2, 29 differences between them of over 0.2 eV (0.87 on average) were 58% off, and 86% had the right sign. So rev-vdW-DF2 missed our pass mark (0.2 eV and 25%, with differences under 50% off and 85% right in sign). RPBE met it. Trends between faces are barely tested. No measured case had a halogen, a precursor or a large ligand, or was on Mo or a silicide.", "A random 162 steps were searched again on PET-MAD alone, about three times as hard and from another seed. In rev-vdW-DF2 its top was over 0.1 eV lower (about 14% of a typical barrier) in 24, and that much higher in 11. Only 10 of the lower ones were converged saddles that lead to the products, and those were at most 0.5 eV lower.", "As a test of the program alone, VASP made r²SCAN+rVV10 single points on the same structures for 1099 steps of smaller fragments without spin. Its barriers differed from our DFT code's by a mean 0.004 eV (0.6% of their mean size), and by at most 0.03."], "outcome": "The top is a saddle that was converged on DFT's forces, with a negative curvature along its mode. DFT relaxations from its two sides gave the structures before and after it. Those could stop at 0.05 eV/Å, so either may be a shelf and no true minimum.", "top_above_the_reactants_eV": {"rev-vdW-DF2": 0.65, "r²SCAN+rVV10": 0.61, "optB88-vdW": 0.77, "RPBE": 0.79, "range": "0.18 eV, 26% of their mean size (0.16 eV without RPBE)"}, "reaction_energy_eV": {"rev-vdW-DF2": -0.11, "r²SCAN+rVV10": -0.17, "optB88-vdW": -0.11, "RPBE": -0.11, "range": "0.06 eV, 48% of their mean size (0.06 eV without RPBE)", "signs": "agree"}, "rates": {"about": "By transition-state theory, at kT/h over the highest in free energy of the top and the two sides, with no tunnelling, diffusion or count of equivalent paths. Where two fragments meet, a constant is per site, and is to be multiplied by both coverages. The adsorbate's atoms vibrate harmonically on a rigid slab, with imaginary modes and those under 50 cm⁻¹ raised to that, which understates the entropy of what is loosely bound.", "°C": [200, 300, 400], "forward": {"rev-vdW-DF2_zero_point_change_to_the_top_eV": -0.19, "rev-vdW-DF2_prefactor_over_the_top_at_300_°C_per_s": "4.9e+12", "log10_rate_constant_per_s": {"rev-vdW-DF2": [7.8, 8.7, 9.3], "r²SCAN+rVV10": [8.2, 9.0, 9.6], "optB88-vdW": [6.5, 7.6, 8.4], "RPBE": [6.3, 7.5, 8.3], "range": [1.9, 1.5, 1.3], "range_without_RPBE": [1.7, 1.4, 1.2]}}, "backward": {"rev-vdW-DF2_zero_point_change_to_the_top_eV": -0.05, "rev-vdW-DF2_prefactor_over_the_top_at_300_°C_per_s": "2.5e+12", "log10_rate_constant_per_s": {"rev-vdW-DF2": [4.9, 6.2, 7.2], "r²SCAN+rVV10": [4.7, 6.0, 7.0], "optB88-vdW": [3.6, 5.1, 6.2], "RPBE": [3.4, 5.0, 6.1], "range": [1.5, 1.2, 1.1], "range_without_RPBE": [1.3, 1.1, 1.0]}}}, "in_rev-vdW-DF2": {"apart": {"COOH*": "O to 1 Si; C to 1 Ir and 1 Si", "H*": "H to 1 Ir", "CO2*": "O to 1 Si; C to 1 Ir and 1 Si"}, "along_the_path": {"before": {"eV_against_the_top_on_the_structures_mesh": -0.5, "parting_O3–H4_Å": 0.98, "bonded": "O to 1 Si; C to 1 Ir and 1 Si"}, "top": {"eV_against_the_top_on_the_structures_mesh": 0.0, "parting_O3–H4_Å": 1.32, "bonded": "O to 1 Si; C to 1 Ir and 1 Si; H to 1 Ir"}, "after": {"eV_against_the_top_on_the_structures_mesh": -0.61, "parting_O3–H4_Å": 2.55, "bonded": "O to 1 Si; C to 1 Ir and 1 Si; H to 1 Ir"}}, "at_the_top": {"bonds_to_the_slab_Å": {"O1–Si(s)": [1.75], "C2–Ir(s)": [2.03], "C2–Si(s)": [2.35], "H4–Ir(s)": [1.84]}, "own_bonds_Å": {"O1–C2": 1.33, "C2–O3": 1.26}, "bader_charge_e": -0.75, "bader_charges_e": {"O1": -1.29, "C2": 1.31, "O3": -1.07, "H4": 0.29}, "work_function_eV": {"clean": 4.95, "with_it": 5.18}, "d_band_centre_of_the_bonded_atoms_when_clean_eV": -2.11, "largest_move_of_a_slab_atom_Å": 0.18, "wavenumbers_cm-1": "1223i 135 173 284 385 473 582 720 793 1074 1200 1519", "structure_Å": "O1 0.00 0.00 1.63; C2 0.24 -1.24 1.22; O3 0.97 -2.00 1.90; H4 1.62 -2.64 0.95; Si(s) -0.31 0.74 0.07; Ir(s) -0.43 -1.73 -0.64; Ir(s) 2.17 -2.74 -0.80"}}, "run_times": ["a search for a fragment's poses with the learned potential PET-MAD (100 atoms): 620 s on 16 vCPUs (AMD EPYC).", "a search for a step's saddles with the learned potential PET-MAD (100 atoms): 1,157 s on 16 vCPUs (AMD EPYC).", "rev-vdW-DF2 search for a saddle and its ends in our DFT code, with the learned potential PET-MAD choosing the steps, 2 runs (100 atoms): 776 to 933 s each on 16 vCPUs (Intel Xeon).", "rev-vdW-DF2 relaxation of a slab in our DFT code (96 atoms): 55 s on 16 vCPUs (AMD EPYC).", "rev-vdW-DF2 single point on a slab in our DFT code, with a search for lower electronic states, 3 runs (96 to 100 atoms): 24 to 466 s each on 16 vCPUs (AMD EPYC, Intel Xeon).", "r²SCAN+rVV10 single point on a slab in our DFT code, with a search for lower electronic states, 2 runs (96 to 100 atoms): 126 to 173 s each on 16 vCPUs (AMD EPYC).", "optB88-vdW single point on a slab in our DFT code, with a search for lower electronic states, 2 runs (96 to 100 atoms): 24 to 40 s each on 16 vCPUs (AMD EPYC).", "RPBE single point on a slab in our DFT code, with a search for lower electronic states, 2 runs (96 to 100 atoms): 22 to 24 s each on 16 vCPUs (AMD EPYC).", "searches for saddles and their ends with a learned potential, and not DFT (100 atoms): 16 s on one shared H100.", "rev-vdW-DF2 force constants of an adsorbate by finite differences in our DFT code (100 atoms): 766 s on 16 vCPUs (Intel Xeon)."]}